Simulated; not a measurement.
{"formula": "TmPO4", "space_group": "I4_1/amd", "property": "the elastic constants, and the bulk, shear and Young's moduli, in a hybrid", "method": {"name": "small strains in a hybrid, starting from the crystal as relaxed in PBE0", "program": "dft", "run_in": "PBE0", "as_run": ["The DFT code strained the relaxed crystal in PBE0. Its stresses are corrected for a coarse k-mesh by runs of r²SCAN."], "by_quantity": ["bulk modulus: PBE0, Hill's mean"], "in_general": "The crystal is strained slightly along each independent direction, in the hybrid that relaxed it and its own magnetic order. Each cell's atoms are relaxed on a coarse k-mesh, and r²SCAN's change of stress on a fine one corrects for that, except in a magnetic or correlated insulator, or where a strain nearly closes r²SCAN's gap. The moduli are Hill's means at 0 K. The DFT code relaxes the crystal and each strained cell's atoms, and gives the stresses. Our own scripts combine them and fit the constants.", "caveats": ["Our PAW files hold the 4f electrons of Tm in the core, as those of a trivalent ion, so its 4f moments and levels are left out unless a method treats that shell by name."]}, "notes": ["The DFT code strained the relaxed crystal in PBE0. Its stresses are corrected for a coarse k-mesh by runs of r²SCAN."], "caution": "Some of these results are doubtful; see the notes after them.", "structure": {"origin_choice": 2, "cell": {"a": 6.821, "c": 5.94}, "sites": [["Tm", "4a", 0, 0.75, 0.125], ["P", "4b", 0, 0.25, 0.375], ["O", "16h", 0, 0.0744, 0.2129]], "relaxed_in": "PBE0", "starting_structure": "a measured one from the Crystallography Open Database"}, "values": {"bulk_modulus_in_GPa": 157, "shear_modulus_in_GPa": 74, "Young's_modulus_in_GPa": 191}, "notes_on_the_results": {"notes": ["Elastic constants in GPa (atoms relaxed under strains of about 1%, x along a and y in the plane of a and b): C₁₁ = 289, C₁₂ = 31.6, C₁₃ = 104, C₃₃ = 400, C₄₄ = 84.8, C₆₆ = 23.2.", "A polycrystal, by Hill's mean: bulk modulus 157 GPa, shear modulus 73.8 GPa, Young's modulus 191 GPa, Poisson's ratio 0.30. The crystal is so anisotropic that the mean is only a rough guide, since Reuss's and Voigt's bounds put the shear modulus between 59.8 and 87.7 GPa.", "Held at the hybrid's lattice and not its own, and with its atoms relaxed, r²SCAN gives a bulk modulus of 160 GPa and a shear modulus of 75.6 GPa."]}, "run_times": {"this_calculation": ["r²SCAN relaxation in a fixed cell for the elastic constants, 3 runs (12 atoms, 5×5×5 k-mesh): from 8 s (3 steps) to 11 s (4 steps) on 4 vCPUs (AMD EPYC), summing to 30 s.", "r²SCAN relaxation in a fixed cell for the elastic constants, 2 runs (12 atoms, 5×5×5 k-mesh, 5 steps): 8 s each on 16 vCPUs (AMD EPYC).", "PBE0 relaxation in a fixed cell for the elastic constants, 4 runs (12 atoms, 3×3×3 k-mesh): from 26 s to 71 s (both of those: 3 steps) on 16 vCPUs (AMD EPYC), summing to 3.0 min.", "r²SCAN single point for the elastic constants, 8 runs (12 atoms): from 3 s (3×3×3 k-mesh) to 6 s (5×5×5 k-mesh) on 4 vCPUs (AMD EPYC), summing to 37 s.", "Together these used 57 vCPU-minutes."]}}